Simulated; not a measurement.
{"formula": "V2WO6", "space_group": "P4_2/mnm", "property": "lattice thermal conductivity", "of": {"temperature_K": 300}, "method": {"name": "the phonons' Boltzmann equation with three-phonon, four-phonon and isotope scattering but none by spins, and wave-like tunnelling between branches, on forces from r²SCAN+U", "program": "The DFT code, phono3py 4.13 and FourPhonon 1.3, with our own scripts for the force constants", "known_error": "In our test of r²SCAN near 300 K on 44 crystals that are bonded in three dimensions, it lay typically 13% above single crystals' measured values and 50% above polycrystals', and one in ten was off by a factor of 2. None of those was a metal or a magnet, or held hydrogen."}, "notes": ["The crystal is taken as perfectly ordered, and any mixing of its elements on one kind of site, as in a solid solution, would usually lower the conductivity, and greatly if their masses differ widely.", "The conductivity is a mean over directions, for the perfect lattice as it is at 0 K, whether or not that survives to this temperature.", "The force constants were fitted to the forces in 66 randomly displaced supercells, with Born charges found by perturbation theory with PBEsol+U, on the crystal as relaxed in that.", "The forces are those of the antiferromagnetic state that was calculated, at 0 K. Heat that the spins carry is left out, and so is their scattering of phonons. That scattering would lower the lattice's part, above all where the spins are disordered. In our test at 300 K, MnF₂, MnO and MnTe, and NiO and Fe₂O₃ with a U, came out at 0.7 to 1.4 times their measured conductivities, but Cr₂O₃ at 3.4 times.", "The strongest bonds set the cubic forces' share, which says little of a loosely held atom.", "The carriers' medians are weighted by the heat that each mode carries, and that of the free path needn't be the product of the other two. These medians follow whichever modes still carry the heat, so more scattering can raise them.", "Branches are counted from the lowest at each wavevector.", "The phonons' mesh has 405 wavevectors, and a listed mode's share of the heat is that of all its equivalent wavevectors together. The modes nearest Γ also stand for the longer waves that the mesh misses, so their shares, and those of the lowest frequencies, depend on the mesh.", "Tunnelling between branches is in the conductivity, and is left out of the shares of the heat and of the medians. Tunnelling isn't calculated again for any figure in grains, with one isotope or without four-phonon scattering.", "The grains' walls are taken to scatter every phonon.", "The heat capacity and the diffusivity too are the vibrations' alone.", "Wavevectors q are in the reciprocal axes of the conventional cell.", "The values leave out spin–orbit coupling.", "The remaining notes are on the crystal's structure and ground state.", "In our tests on oxides, the gap in r²SCAN with a U missed measured ones by 0.5 eV on average, and was about as often too wide as too narrow.", "r²SCAN+U can choose the wrong magnetic order, or give one to a crystal that really has none."], "values": {"conductivity_W_per_m_K": 10, "conductivity_by_axis_W_per_m_K": {"a": 12, "b": 12, "c": 8.2}, "isotopically_pure_conductivity_W_per_m_K": 10, "conductivity_in_100_nm_grains_W_per_m_K": 6.8, "lattice_thermal_diffusivity_mm2_per_s": 3.6, "isochoric_heat_capacity_MJ_per_m3_K": 2.91, "heat_carriers": {"median_free_path_nm": 32, "median_speed_km_per_s": 3.5, "median_lifetime_ps": 8.3, "percent_of_heat_capacity_that_carries_half_the_heat": 0.99}, "frequency_below_which_heat_is_carried_cm-1": {"50%": 78, "90%": 241}, "percent_of_heat_by_frequency_cm-1": {"0 to 50": 19, "50 to 100": 42, "100 to 150": 21, "150 to 200": 3, "200 to 250": 5, "250 to 300": 4, "300 to 350": 2, "over 350": 3}, "percent_of_heat_by_branch": {"1": 28, "2": 17, "3": 19, "4": 8, "5": 7, "6": 3, "7 to 54": 17}, "modes_that_carry_the_most_heat": [{"branch": 3, "at": "q = (1/9, 0, 0)", "equivalent_wavevectors": 4, "frequency_cm-1": 54, "speed_km_per_s": 6.5, "lifetime_ps": 32, "percent_of_heat": 5.6}, {"branch": 1, "at": "q = (1/9, 0, 1/5)", "equivalent_wavevectors": 8, "frequency_cm-1": 40, "speed_km_per_s": 3.5, "lifetime_ps": 60, "percent_of_heat": 5.1}, {"branch": 3, "at": "q = (0, 0, 1/5)", "equivalent_wavevectors": 2, "frequency_cm-1": 55, "speed_km_per_s": 7.3, "lifetime_ps": 42, "percent_of_heat": 4.2}, {"branch": 1, "at": "q = (1/9, 0, 0)", "equivalent_wavevectors": 4, "frequency_cm-1": 31, "speed_km_per_s": 3.7, "lifetime_ps": 63, "percent_of_heat": 3.6}, {"branch": 3, "at": "q = (1/9, 0, 1/5)", "equivalent_wavevectors": 8, "frequency_cm-1": 76, "speed_km_per_s": 6.1, "lifetime_ps": 12, "percent_of_heat": 3.0}, {"branch": 1, "at": "q = (2/9, 1/9, 0)", "equivalent_wavevectors": 8, "frequency_cm-1": 63, "speed_km_per_s": 6.1, "lifetime_ps": 15, "percent_of_heat": 3.0}, {"branch": 2, "at": "q = (1/9, 0, 1/5)", "equivalent_wavevectors": 8, "frequency_cm-1": 53, "speed_km_per_s": 4.9, "lifetime_ps": 16, "percent_of_heat": 2.7}, {"branch": 2, "at": "q = (1/9, 0, 0)", "equivalent_wavevectors": 4, "frequency_cm-1": 46, "speed_km_per_s": 5.6, "lifetime_ps": 20, "percent_of_heat": 2.5}], "heat_capacity_weighted_anharmonic_linewidth_percent_of_frequency": 1.9, "cubic_forces_at_classical_thermal_displacements_percent_of_harmonic": 16, "four_phonon_percent_of_heat_carrying_phonons_scattering": 5, "tunnelling_percent_of_conductivity": 6}, "structure": {"cell": {"a": 4.627, "c": 8.963}, "sites": [["V", "4e", 0, 0, 0.3345], ["W", "2a", 0, 0, 0], ["O", "4f", 0.2924, 0.2924, 0], ["O", "8j", 0.3025, 0.3025, 0.3408]], "relaxed_in": "r²SCAN+U (U = 1 eV on V and 3 eV on W)", "starting_structure": "a measured one from the Crystallography Open Database"}, "ground_state": {"method": "r²SCAN+U", "program": "dft", "energy_above_hull_meV_per_atom": 0, "magnetic_order": "antiferromagnetic"}, "notes_on_the_results": {"notes": ["The conductivity would be 5% higher without four-phonon scattering, and unchanged in the relaxation-time approximation.", "Our own correction for the longest sound waves, which phono3py's mesh samples poorly, gives 14% of the conductivity.", "A separate calculation of its harmonic spectrum, by frozen waves, found no imaginary mode at its own wavevectors."]}, "run_times": {"this_property": ["Drawing of randomly displaced supercells: 2 s on 4 vCPUs (Intel Xeon).", "r²SCAN+U single point, 70 runs (spin-polarised): from 32 s (54 atoms, 12 k-points) to 3.8 min (90 atoms, 3×3×3 k-mesh) on 16 vCPUs (AMD EPYC), summing to 77 min.", "PBEsol+U single point, 6 runs (18 atoms, spin-polarised): from 9 s (36 k-points, light settings) to 31 s (256 k-points) on 4 vCPUs (AMD EPYC), summing to 99 s.", "PBEsol+U search for the lowest filling of the orbitals, 2 runs (18 atoms, 18 k-points, spin-polarised, light settings): 8 to 52 s each on 4 vCPUs (AMD EPYC).", "PBEsol+U relaxation (18 atoms, 100 k-points, spin-polarised, 5 steps): 11 s on 16 vCPUs (AMD EPYC).", "PBEsol+U single point with band energies (18 atoms, 192 k-points, bands at 74 k-points, spin-polarised): 18 s on 16 vCPUs (AMD EPYC).", "PBEsol+U single point with band energies (18 atoms, 192 k-points, bands at 10 k-points, spin-polarised): 33 s on 4 vCPUs (AMD EPYC).", "PBEsol+U DFPT permittivity and Born charges with their ground state (18 atoms, 128 k-points, 400-point k-mesh for the field's response in a reduced basis, spin-polarised): 4.5 min on 32 vCPUs (AMD EPYC).", "phono3py and FourPhonon, phonon Boltzmann transport with three-phonon scattering and randomly sampled four-phonon processes, after a fit of force constants to given forces (18 atoms, 405 three-phonon q-points): 2.5 min on 16 vCPUs (AMD EPYC).", "Together these used 24 vCPU-hours."]}}